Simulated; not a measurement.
{"series": "CH2CHC* → CHCHC* + H*, on the clean faces of conductors", "what_changes": "the face", "about": "These values are gathered from the members' own records, and the series may have further members that aren't given here. A pair of members is compared in the methods that have both. The methods disagree on it if two put it in opposite orders, each by more than any stated margin, and it's otherwise too close to tell if one is within that margin. Signs are counted likewise. A percentage is null where the mean size is within the margin. Agreement between methods doesn't show that they're right.", "quantities": [{"quantity": "the reaction's energy, in eV", "methods_and_checks": ["Plane-wave PAW DFT. rev-vdW-DF2 made the structures and vibrations, from starts that learned potentials proposed, and r²SCAN+rVV10, optB88-vdW and RPBE are single points on those structures. optB88-vdW is close kin to rev-vdW-DF2, so their agreement shows little, and RPBE has no dispersion, so it binds large fragments too weakly. A star marks what is adsorbed. Each fragment is alone in its cell on a clean face, where a film that grows is crowded and rough. Energies are electronic, with no zero-point energy unless they say so. Against 9 binding energies of H, O and small molecules on Ru, Rh and Ir, derived from measurements, the mean absolute error was 0.33 eV (29% of the mean size) in rev-vdW-DF2, 0.49 (43%) in r²SCAN+rVV10, 0.33 (29%) in optB88-vdW and 0.29 (25%) in RPBE. In rev-vdW-DF2, all of them were too strong. RPBE's error is mostly that of NH₃ and two alkanes, which it binds too weakly or not at all. In rev-vdW-DF2, 7 differences between them of over 0.2 eV (0.61 on average) were 25% off, and 100% had the right sign. So rev-vdW-DF2 missed our pass mark (0.2 eV and 25%, with differences under 50% off and 85% right in sign). Trends between faces are barely tested. No measured case had a halogen, a precursor or a large ligand, or was on Mo or a compound."], "members": [{"member": "Al₃Sc(111)", "rev-vdW-DF2": -0.19, "r²SCAN+rVV10": -0.21, "optB88-vdW": -0.22, "RPBE": -0.08}, {"member": "Al₃Ta(110)", "rev-vdW-DF2": 0.3, "r²SCAN+rVV10": 0.35, "optB88-vdW": 0.28, "RPBE": 0.29}, {"member": "Al₃Ti(110)", "rev-vdW-DF2": 0.22, "r²SCAN+rVV10": 0.17, "optB88-vdW": 0.22, "RPBE": 0.41}, {"member": "C49-TiSi₂(021)", "rev-vdW-DF2": -0.24, "r²SCAN+rVV10": -0.3, "optB88-vdW": -0.23, "RPBE": -0.13}, {"member": "C54-TiSi₂(111)", "rev-vdW-DF2": 0.0, "r²SCAN+rVV10": 0.02, "optB88-vdW": 0.05, "RPBE": 0.25}, {"member": "C54-TiSi₂(131)", "rev-vdW-DF2": 0.23, "r²SCAN+rVV10": 0.24, "optB88-vdW": 0.28, "RPBE": 0.41}, {"member": "Co(0001)", "rev-vdW-DF2": -0.05, "r²SCAN+rVV10": 0.1, "optB88-vdW": -0.01, "RPBE": 0.05}, {"member": "CoSi(100)", "rev-vdW-DF2": 0.28, "r²SCAN+rVV10": 0.23, "optB88-vdW": 0.36, "RPBE": 0.27}, {"member": "CsCl-type RuSi(110)", "rev-vdW-DF2": 0.33, "r²SCAN+rVV10": 0.37, "optB88-vdW": 0.27, "RPBE": 0.39}, {"member": "D0₂₃-ZrAl₃(110)", "rev-vdW-DF2": 0.11, "r²SCAN+rVV10": 0.05, "optB88-vdW": 0.13, "RPBE": 0.16}, {"member": "HfSi(210)", "rev-vdW-DF2": 0.15, "r²SCAN+rVV10": 0.17, "optB88-vdW": 0.23, "RPBE": 0.43}, {"member": "Ir(100)", "rev-vdW-DF2": -0.19, "r²SCAN+rVV10": -0.26, "optB88-vdW": -0.14, "RPBE": -0.09}, {"member": "Ir(111)", "rev-vdW-DF2": 0.11, "r²SCAN+rVV10": 0.0, "optB88-vdW": 0.18, "RPBE": 0.2}, {"member": "Ir(211)", "rev-vdW-DF2": -0.61, "r²SCAN+rVV10": -0.76, "optB88-vdW": -0.56, "RPBE": -0.57}, {"member": "IrSi(011)", "rev-vdW-DF2": 0.21, "r²SCAN+rVV10": 0.07, "optB88-vdW": 0.28, "RPBE": 0.27}, {"member": "Mo(110)", "rev-vdW-DF2": -0.47, "r²SCAN+rVV10": -0.59, "optB88-vdW": -0.41, "RPBE": -0.39}, {"member": "Mo(321)", "rev-vdW-DF2": -0.38, "r²SCAN+rVV10": -0.44, "optB88-vdW": -0.42, "RPBE": -0.4}, {"member": "Mo₃Si(110)", "rev-vdW-DF2": 0.12, "r²SCAN+rVV10": 0.1, "optB88-vdW": 0.18, "RPBE": 0.27}, {"member": "Mo₅Si₃(110)", "rev-vdW-DF2": 0.21, "r²SCAN+rVV10": 0.14, "optB88-vdW": 0.23, "RPBE": 0.28}, {"member": "Ni(111)", "rev-vdW-DF2": -0.06, "r²SCAN+rVV10": -0.13, "optB88-vdW": 0.04, "RPBE": 0.12}, {"member": "NiSi(010)", "rev-vdW-DF2": 0.17, "r²SCAN+rVV10": 0.08, "optB88-vdW": 0.18, "RPBE": 0.26}, {"member": "NiSi(111)", "rev-vdW-DF2": -0.16, "r²SCAN+rVV10": -0.26, "optB88-vdW": -0.2, "RPBE": -0.19}, {"member": "NiSi₂(111)", "rev-vdW-DF2": 0.14, "r²SCAN+rVV10": 0.15, "optB88-vdW": 0.08, "RPBE": 0.12}, {"member": "Ni₂Al₃(10-11)", "rev-vdW-DF2": 0.02, "r²SCAN+rVV10": 0.02, "optB88-vdW": -0.06, "RPBE": 0.02}, {"member": "Pt(111)", "rev-vdW-DF2": 0.37, "r²SCAN+rVV10": 0.23, "optB88-vdW": 0.5, "RPBE": 0.52}, {"member": "PtSi(011)", "rev-vdW-DF2": 0.47, "r²SCAN+rVV10": 0.53, "optB88-vdW": 0.45, "RPBE": 0.59}, {"member": "Rh(100)", "rev-vdW-DF2": 0.15, "r²SCAN+rVV10": 0.07, "optB88-vdW": 0.2, "RPBE": 0.28}, {"member": "Rh(111)", "rev-vdW-DF2": 0.02, "r²SCAN+rVV10": -0.09, "optB88-vdW": 0.13, "RPBE": 0.15}, {"member": "Rh(211)", "rev-vdW-DF2": -0.27, "r²SCAN+rVV10": -0.34, "optB88-vdW": -0.23, "RPBE": -0.21}, {"member": "Ru(0001)", "rev-vdW-DF2": -0.23, "r²SCAN+rVV10": -0.26, "optB88-vdW": -0.18, "RPBE": -0.17}, {"member": "Ru(10-11)", "rev-vdW-DF2": -0.39, "r²SCAN+rVV10": -0.46, "optB88-vdW": -0.28, "RPBE": -0.31}, {"member": "Ru(10-15)", "rev-vdW-DF2": -0.27, "r²SCAN+rVV10": -0.3, "optB88-vdW": -0.28, "RPBE": -0.28}, {"member": "RuAl(100)", "rev-vdW-DF2": 0.4, "r²SCAN+rVV10": 0.62, "optB88-vdW": 0.29, "RPBE": 0.39}, {"member": "ScSi(010)", "rev-vdW-DF2": -0.19, "r²SCAN+rVV10": -0.23, "optB88-vdW": -0.26, "RPBE": -0.17}, {"member": "TaSi₂(10-12)", "note": "CH2CHC* moves an atom of the slab by 0.87 Å, so it doesn't simply lie on the face as that was cut. CHCHC* moves an atom of the slab by 0.76 Å, so it doesn't simply lie on the face as that was cut.", "rev-vdW-DF2": -0.35, "r²SCAN+rVV10": -0.39, "optB88-vdW": -0.35, "RPBE": -0.29}, {"member": "TiN(100)", "rev-vdW-DF2": 1.0, "r²SCAN+rVV10": 0.91, "optB88-vdW": 0.91, "RPBE": 0.97}, {"member": "TiSi(210)", "rev-vdW-DF2": 0.09, "r²SCAN+rVV10": 0.13, "optB88-vdW": 0.19, "RPBE": 0.37}, {"member": "Ti₅Si₃(0001)", "note": "CH2CHC* has no spin in r²SCAN+rVV10, which would make the slab a stronger magnet. Its energy includes rev-vdW-DF2's change with spin less the clean slab's, of -0.01 eV. CH2CHC* had the program's warning on its electronic state: unconfirmed state. CHCHC* has no spin in r²SCAN+rVV10, which would make the slab a stronger magnet. Its energy includes rev-vdW-DF2's change with spin less the clean slab's, of -0.02 eV. CHCHC* had the program's warning on its electronic state: unconfirmed state. H* has no spin in r²SCAN+rVV10, which would make the slab a stronger magnet. Its energy includes rev-vdW-DF2's change with spin less the clean slab's, of -0.03 eV. H* had the program's warning on its electronic state: changed order, unconfirmed state.", "rev-vdW-DF2": -1.35, "r²SCAN+rVV10": -1.45, "optB88-vdW": -1.31, "RPBE": -1.19}, {"member": "ZrSi₂(021)", "rev-vdW-DF2": -0.52, "r²SCAN+rVV10": -0.59, "optB88-vdW": -0.51, "RPBE": -0.43}, {"member": "hexagonal MoSi₂(10-11)", "rev-vdW-DF2": -0.31, "r²SCAN+rVV10": -0.36, "optB88-vdW": -0.3, "RPBE": -0.14}, {"member": "tetragonal MoSi₂(110)", "rev-vdW-DF2": 0.08, "r²SCAN+rVV10": 0.05, "optB88-vdW": 0.09, "RPBE": 0.26}, {"member": "tetragonal MoSi₂(112)", "rev-vdW-DF2": 0.13, "r²SCAN+rVV10": 0.17, "optB88-vdW": 0.05, "RPBE": 0.05}, {"member": "β-Mo₂N(001)", "note": "CH2CHC* had the program's warning on its electronic state: density in vacuum.", "rev-vdW-DF2": 0.76, "r²SCAN+rVV10": 0.86, "optB88-vdW": 0.8, "RPBE": 0.78}, {"member": "γ-TiAl(110)", "rev-vdW-DF2": -0.43, "r²SCAN+rVV10": -0.47, "optB88-vdW": -0.36, "RPBE": -0.03}, {"member": "δ-Ni₂Si(100)", "rev-vdW-DF2": 0.07, "r²SCAN+rVV10": 0.02, "optB88-vdW": 0.14, "RPBE": 0.16}, {"member": "ε-TaN(10-11)", "rev-vdW-DF2": -0.25, "r²SCAN+rVV10": -0.23, "optB88-vdW": -0.18, "RPBE": -0.16}, {"member": "η₂-CuAl(001)", "rev-vdW-DF2": 0.56, "r²SCAN+rVV10": 0.61, "optB88-vdW": 0.49, "RPBE": 0.57}, {"member": "θ-CuAl₂(001)", "rev-vdW-DF2": 0.57, "r²SCAN+rVV10": 0.73, "optB88-vdW": 0.47, "RPBE": 0.54}, {"member": "θ-CuAl₂(101)", "rev-vdW-DF2": 0.11, "r²SCAN+rVV10": 0.06, "optB88-vdW": 0.11, "RPBE": 0.26}], "agreement": {"margin": 0.05, "all methods but RPBE": {"on_each_member's_sign": {"agree": 39, "disagree": 1, "too_close_to_tell": 9}, "on_each_pair's_order": {"agree": 942, "disagree": 36, "too_close_to_tell": 198}}, "all methods": {"on_each_member's_sign": {"agree": 38, "disagree": 2, "too_close_to_tell": 9}, "on_each_pair's_order": {"agree": 891, "disagree": 71, "too_close_to_tell": 214}}, "r²SCAN+rVV10 against rev-vdW-DF2": {"on_each_member's_sign": {"agree": 41, "disagree": 0, "too_close_to_tell": 8}, "on_each_pair's_order": {"agree": 1000, "disagree": 11, "too_close_to_tell": 165}, "mean_difference": -0.0273, "mean_absolute_difference_as_percent_of_the_mean_size": 23.2, "mean_absolute_difference_in_changes_between_members_as_percent_of_their_mean_size": 20.0}, "optB88-vdW against rev-vdW-DF2": {"on_each_member's_sign": {"agree": 43, "disagree": 0, "too_close_to_tell": 6}, "on_each_pair's_order": {"agree": 994, "disagree": 6, "too_close_to_tell": 176}, "mean_difference": 0.0173, "mean_absolute_difference_as_percent_of_the_mean_size": 18.3, "mean_absolute_difference_in_changes_between_members_as_percent_of_their_mean_size": 16.6}, "RPBE against rev-vdW-DF2": {"on_each_member's_sign": {"agree": 42, "disagree": 1, "too_close_to_tell": 6}, "on_each_pair's_order": {"agree": 957, "disagree": 33, "too_close_to_tell": 186}, "mean_difference": 0.0896, "mean_absolute_difference_as_percent_of_the_mean_size": 34.2, "mean_absolute_difference_in_changes_between_members_as_percent_of_their_mean_size": 24.7}}}, {"quantity": "the barrier, as the rise from the reactants to the highest of them, the top and the products, in eV", "methods_and_checks": ["Plane-wave PAW DFT. rev-vdW-DF2 made the structures and vibrations, from starts that learned potentials proposed, and r²SCAN+rVV10, optB88-vdW and RPBE are single points on those structures. optB88-vdW is close kin to rev-vdW-DF2, so their agreement shows little, and RPBE has no dispersion, so it binds large fragments too weakly. A star marks what is adsorbed. Each fragment is alone in its cell on a clean face, where a film that grows is crowded and rough. Energies are electronic, with no zero-point energy unless they say so. Against 15 barriers of small molecules on Ru, Rh, Ir and NiAl, derived from measurements (three are those of functionals that match molecular beams, one of them RPBE), the mean absolute error was 0.41 eV (46% of the mean size) in rev-vdW-DF2, 0.50 (55%) in r²SCAN+rVV10, 0.35 (39%) in optB88-vdW and 0.16 (18%) in RPBE. On average rev-vdW-DF2 put the 7 from the gas 0.56 eV (77%) too low, the 5 splittings on the surface 0.29 eV (31%) too low and the 3 recombinations 0.28 eV (22%) too high. In rev-vdW-DF2, 29 differences between them of over 0.2 eV (0.87 on average) were 58% off, and 86% had the right sign. So rev-vdW-DF2 missed our pass mark (0.2 eV and 25%, with differences under 50% off and 85% right in sign). RPBE met it. Trends between faces are barely tested. No measured case had a halogen, a precursor or a large ligand, or was on Mo or a silicide."], "members": [{"member": "Al₃Sc(111)", "rev-vdW-DF2": 0.55, "r²SCAN+rVV10": 0.57, "optB88-vdW": 0.55, "RPBE": 0.64}, {"member": "Al₃Ta(110)", "rev-vdW-DF2": 1.21, "r²SCAN+rVV10": 1.3, "optB88-vdW": 1.21, "RPBE": 1.2}, {"member": "Al₃Ti(110)", "rev-vdW-DF2": 1.31, "r²SCAN+rVV10": 1.38, "optB88-vdW": 1.38, "RPBE": 1.42}, {"member": "C49-TiSi₂(021)", "rev-vdW-DF2": 0.91, "r²SCAN+rVV10": 1.01, "optB88-vdW": 0.99, "RPBE": 1.06}, {"member": "C54-TiSi₂(111)", "rev-vdW-DF2": 0.82, "r²SCAN+rVV10": 0.94, "optB88-vdW": 0.93, "RPBE": 1.07}, {"member": "C54-TiSi₂(131)", "rev-vdW-DF2": 0.99, "r²SCAN+rVV10": 1.04, "optB88-vdW": 1.08, "RPBE": 1.18}, {"member": "Co(0001)", "rev-vdW-DF2": 0.45, "r²SCAN+rVV10": 0.67, "optB88-vdW": 0.5, "RPBE": 0.56}, {"member": "CoSi(100)", "note": "The saddle's mode hardly changes the reacting C–H distance, so it's mainly another motion, such as a turn, a slide or an approach to the slab.", "rev-vdW-DF2": 0.89, "r²SCAN+rVV10": 0.85, "optB88-vdW": 0.91, "RPBE": 0.95}, {"member": "CsCl-type RuSi(110)", "rev-vdW-DF2": 1.39, "r²SCAN+rVV10": 1.48, "optB88-vdW": 1.47, "RPBE": 1.44}, {"member": "D0₂₃-ZrAl₃(110)", "rev-vdW-DF2": 1.3, "r²SCAN+rVV10": 1.38, "optB88-vdW": 1.34, "RPBE": 1.51}, {"member": "HfSi(210)", "rev-vdW-DF2": 1.02, "r²SCAN+rVV10": 1.08, "optB88-vdW": 1.13, "RPBE": 1.2}, {"member": "Ir(100)", "rev-vdW-DF2": 0.53, "r²SCAN+rVV10": 0.51, "optB88-vdW": 0.58, "RPBE": 0.62}, {"member": "Ir(111)", "rev-vdW-DF2": 0.71, "r²SCAN+rVV10": 0.63, "optB88-vdW": 0.81, "RPBE": 0.8}, {"member": "Ir(211)", "rev-vdW-DF2": 0.2, "r²SCAN+rVV10": 0.12, "optB88-vdW": 0.27, "RPBE": 0.24}, {"member": "IrSi(011)", "rev-vdW-DF2": 0.83, "r²SCAN+rVV10": 0.78, "optB88-vdW": 0.94, "RPBE": 0.96}, {"member": "Mo(110)", "rev-vdW-DF2": 0.44, "r²SCAN+rVV10": 0.44, "optB88-vdW": 0.47, "RPBE": 0.44}, {"member": "Mo(321)", "rev-vdW-DF2": 0.56, "r²SCAN+rVV10": 0.6, "optB88-vdW": 0.61, "RPBE": 0.62}, {"member": "Mo₃Si(110)", "rev-vdW-DF2": 0.77, "r²SCAN+rVV10": 0.82, "optB88-vdW": 0.86, "RPBE": 0.9}, {"member": "Mo₅Si₃(110)", "rev-vdW-DF2": 1.37, "r²SCAN+rVV10": 1.42, "optB88-vdW": 1.45, "RPBE": 1.43}, {"member": "Ni(111)", "rev-vdW-DF2": 0.52, "r²SCAN+rVV10": 0.42, "optB88-vdW": 0.64, "RPBE": 0.69}, {"member": "NiSi(010)", "rev-vdW-DF2": 1.29, "r²SCAN+rVV10": 1.35, "optB88-vdW": 1.36, "RPBE": 1.43}, {"member": "NiSi(111)", "rev-vdW-DF2": 1.05, "r²SCAN+rVV10": 1.09, "optB88-vdW": 1.13, "RPBE": 1.17}, {"member": "NiSi₂(111)", "rev-vdW-DF2": 1.43, "r²SCAN+rVV10": 1.65, "optB88-vdW": 1.42, "RPBE": 1.48}, {"member": "Ni₂Al₃(10-11)", "rev-vdW-DF2": 1.07, "r²SCAN+rVV10": 1.16, "optB88-vdW": 1.07, "RPBE": 1.12}, {"member": "Pt(111)", "rev-vdW-DF2": 1.07, "r²SCAN+rVV10": 1.0, "optB88-vdW": 1.19, "RPBE": 1.21}, {"member": "PtSi(011)", "rev-vdW-DF2": 1.49, "r²SCAN+rVV10": 1.56, "optB88-vdW": 1.53, "RPBE": 1.57}, {"member": "Rh(100)", "rev-vdW-DF2": 0.73, "r²SCAN+rVV10": 0.71, "optB88-vdW": 0.77, "RPBE": 0.83}, {"member": "Rh(111)", "rev-vdW-DF2": 0.55, "r²SCAN+rVV10": 0.49, "optB88-vdW": 0.66, "RPBE": 0.68}, {"member": "Rh(211)", "rev-vdW-DF2": 0.32, "r²SCAN+rVV10": 0.3, "optB88-vdW": 0.38, "RPBE": 0.38}, {"member": "Ru(0001)", "rev-vdW-DF2": 0.33, "r²SCAN+rVV10": 0.33, "optB88-vdW": 0.38, "RPBE": 0.38}, {"member": "Ru(10-11)", "rev-vdW-DF2": 0.32, "r²SCAN+rVV10": 0.34, "optB88-vdW": 0.37, "RPBE": 0.35}, {"member": "Ru(10-15)", "rev-vdW-DF2": 0.34, "r²SCAN+rVV10": 0.35, "optB88-vdW": 0.36, "RPBE": 0.35}, {"member": "RuAl(100)", "rev-vdW-DF2": 1.23, "r²SCAN+rVV10": 1.24, "optB88-vdW": 1.3, "RPBE": 1.34}, {"member": "ScSi(010)", "rev-vdW-DF2": 0.81, "r²SCAN+rVV10": 0.88, "optB88-vdW": 0.85, "RPBE": 0.93}, {"member": "TaSi₂(10-12)", "note": "CH2CHC* moves an atom of the slab by 0.87 Å, so it doesn't simply lie on the face as that was cut. CHCHC* moves an atom of the slab by 0.76 Å, so it doesn't simply lie on the face as that was cut.", "rev-vdW-DF2": 0.61, "r²SCAN+rVV10": 0.67, "optB88-vdW": 0.66, "RPBE": 0.67}, {"member": "TiN(100)", "rev-vdW-DF2": 1.24, "r²SCAN+rVV10": 1.32, "optB88-vdW": 1.31, "RPBE": 1.33}, {"member": "TiSi(210)", "rev-vdW-DF2": 0.82, "r²SCAN+rVV10": 0.9, "optB88-vdW": 0.94, "RPBE": 1.0}, {"member": "Ti₅Si₃(0001)", "note": "CH2CHC* has no spin in r²SCAN+rVV10, which would make the slab a stronger magnet. Its energy includes rev-vdW-DF2's change with spin less the clean slab's, of -0.01 eV. CH2CHC* had the program's warning on its electronic state: unconfirmed state. CHCHC* has no spin in r²SCAN+rVV10, which would make the slab a stronger magnet. Its energy includes rev-vdW-DF2's change with spin less the clean slab's, of -0.02 eV. CHCHC* had the program's warning on its electronic state: unconfirmed state. H* has no spin in r²SCAN+rVV10, which would make the slab a stronger magnet. Its energy includes rev-vdW-DF2's change with spin less the clean slab's, of -0.03 eV. H* had the program's warning on its electronic state: changed order, unconfirmed state. The top has no spin in r²SCAN+rVV10, which would make the slab a stronger magnet. Its energy includes rev-vdW-DF2's change with spin less the clean slab's, of -0.02 eV. The top had the program's warning on its electronic state: unconfirmed state.", "rev-vdW-DF2": 0.74, "r²SCAN+rVV10": 0.78, "optB88-vdW": 0.83, "RPBE": 0.87}, {"member": "ZrSi₂(021)", "rev-vdW-DF2": 0.93, "r²SCAN+rVV10": 1.05, "optB88-vdW": 1.01, "RPBE": 1.07}, {"member": "hexagonal MoSi₂(10-11)", "rev-vdW-DF2": 0.58, "r²SCAN+rVV10": 0.65, "optB88-vdW": 0.68, "RPBE": 0.75}, {"member": "tetragonal MoSi₂(110)", "rev-vdW-DF2": 1.05, "r²SCAN+rVV10": 1.0, "optB88-vdW": 1.15, "RPBE": 1.21}, {"member": "tetragonal MoSi₂(112)", "rev-vdW-DF2": 1.52, "r²SCAN+rVV10": 1.71, "optB88-vdW": 1.55, "RPBE": 1.53}, {"member": "β-Mo₂N(001)", "note": "CH2CHC* had the program's warning on its electronic state: density in vacuum.", "rev-vdW-DF2": 1.54, "r²SCAN+rVV10": 1.68, "optB88-vdW": 1.58, "RPBE": 1.53}, {"member": "γ-TiAl(110)", "rev-vdW-DF2": 0.72, "r²SCAN+rVV10": 0.77, "optB88-vdW": 0.76, "RPBE": 1.01}, {"member": "δ-Ni₂Si(100)", "rev-vdW-DF2": 0.91, "r²SCAN+rVV10": 0.97, "optB88-vdW": 0.98, "RPBE": 1.0}, {"member": "ε-TaN(10-11)", "rev-vdW-DF2": 1.18, "r²SCAN+rVV10": 1.32, "optB88-vdW": 1.19, "RPBE": 1.07}, {"member": "η₂-CuAl(001)", "rev-vdW-DF2": 1.43, "r²SCAN+rVV10": 1.39, "optB88-vdW": 1.51, "RPBE": 1.48}, {"member": "θ-CuAl₂(001)", "rev-vdW-DF2": 1.41, "r²SCAN+rVV10": 1.45, "optB88-vdW": 1.43, "RPBE": 1.49}, {"member": "θ-CuAl₂(101)", "note": "The top moves an atom of the slab by 1.01 Å, so it doesn't simply lie on the face as that was cut.", "rev-vdW-DF2": 1.17, "r²SCAN+rVV10": 1.23, "optB88-vdW": 1.21, "RPBE": 1.29}], "agreement": {"margin": 0.05, "all methods but RPBE": {"on_each_member's_sign": {"agree": 49, "disagree": 0}, "on_each_pair's_order": {"agree": 1025, "disagree": 21, "too_close_to_tell": 130}}, "all methods": {"on_each_member's_sign": {"agree": 49, "disagree": 0}, "on_each_pair's_order": {"agree": 989, "disagree": 38, "too_close_to_tell": 149}}, "r²SCAN+rVV10 against rev-vdW-DF2": {"on_each_member's_sign": {"agree": 49, "disagree": 0}, "on_each_pair's_order": {"agree": 1048, "disagree": 7, "too_close_to_tell": 121}, "mean_difference": 0.0435, "mean_absolute_difference_as_percent_of_the_mean_size": 7.6, "mean_absolute_difference_in_changes_between_members_as_percent_of_their_mean_size": 18.9}, "optB88-vdW against rev-vdW-DF2": {"on_each_member's_sign": {"agree": 49, "disagree": 0}, "on_each_pair's_order": {"agree": 1067, "disagree": 0, "too_close_to_tell": 109}, "mean_difference": 0.0618, "mean_absolute_difference_as_percent_of_the_mean_size": 6.8, "mean_absolute_difference_in_changes_between_members_as_percent_of_their_mean_size": 9.3}, "RPBE against rev-vdW-DF2": {"on_each_member's_sign": {"agree": 49, "disagree": 0}, "on_each_pair's_order": {"agree": 1032, "disagree": 12, "too_close_to_tell": 132}, "mean_difference": 0.098, "mean_absolute_difference_as_percent_of_the_mean_size": 11.3, "mean_absolute_difference_in_changes_between_members_as_percent_of_their_mean_size": 18.1}}}]}